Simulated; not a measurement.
{"formula": "Cu2PuCl8", "space_group": "P-1", "property": "band gap", "method": {"name": "HSE06, without phonons or spin–orbit coupling", "program": "dft", "known_error": "We have no test on such magnets, and in our tests on four magnetic dioxides of actinides HSE06 missed the measured gap by 0.3 eV on average."}, "notes": ["The least direct gap is taken within one spin.", "HSE06's band edges were sought on its k-mesh, at points where the ground state's bands lie at or near their edges, and where its own levels pointed to a narrower gap. So a place that symmetry doesn't fix is usually taken from those bands, and is only rough.", "Spin–orbit coupling, which is left out, splits a partly filled f shell, and may change this gap markedly.", "Coordinates of k are in the reciprocal axes of the conventional cell.", "The remaining notes are on the crystal's structure and ground state.", "r²SCAN binds monovalent Cu in halides too weakly against divalent Cu and the metal, by 0.3 to 0.5 eV for each Cu atom in our tests against measurement. So it makes the real CuCl, CuBr and CuI unstable, and halides with less Cu too stable.", "A partly filled 5f shell has several states in r²SCAN, and a calculation can end in one that is up to 0.1 eV per atom above the lowest, with another gap and another ranking of the magnetic orders. An order of the 5f electrons can distort a crystal far more here than it really does: in our tests it strained a cubic one by 3.5%.", "r²SCAN puts the filled 5f levels of plutonium too high and the empty ones too low, so the real gap may be much wider than r²SCAN's, as it was by 1.5 to 2 eV in our tests of three dioxides.", "r²SCAN+rVV10 can choose the wrong magnetic order, or give one to a crystal that really has none."], "caution": "The crystal's structure or ground state is in some doubt; see the notes after the results.", "values": {"band_gap_eV": 2.17, "gap_type": "between opposite spins", "valence_top_at": "near k = (0.25, 0.42, −0.33)", "conduction_bottom_at": "zone-boundary point k = (0, 0.5, 0)", "least_direct_gap_eV": 2.28, "least_direct_gap_at": "near k = (0.15, −0.37, 0.08)", "band_gap_with_spin_orbit_eV": null}, "structure": {"cell": {"a": 6.134, "b": 6.219, "c": 7.373, "alpha": 99.94, "beta": 94.86, "gamma": 99.99}, "sites": [["Cu", "2i", 0.2761, 0.4797, 0.3536], ["Pu", "1a", 0, 0, 0], ["Cl", "2i", 0.0756, 0.7417, 0.6951], ["Cl", "2i", 0.1365, 0.7419, 0.2088], ["Cl", "2i", 0.3836, 0.253, 0.058], ["Cl", "2i", 0.3967, 0.2811, 0.559]], "relaxed_in": "r²SCAN+rVV10", "starting_structure": "a calculated one from the Alexandria database"}, "ground_state": {"method": "r²SCAN+rVV10", "program": "dft", "energy_above_hull_meV_per_atom": 62, "band_gap_eV": 0.69, "band_gap_with_spin_orbit_eV": 0.75, "magnetic_order": "ferrimagnetic", "kind_of_order_is_decided_in_this_method": false}, "notes_on_the_results": {"notes": ["The valence top is in the minority spin, and the conduction bottom in the other.", "HSE06 with spin–orbit coupling isn't set up here for magnets. The change that the coupling makes in r²SCAN+rVV10 would leave a gap of 2.24 eV, but what it does to this partly filled shell there needn't hold in HSE06.", "The remaining notes are on the crystal's structure and ground state.", "The crystal's relaxation began in space group C2/m with 11 atoms in the primitive cell, and didn't keep that symmetry.", "The ground state's moments on plutonium are the spins alone, without the orbital moments that spin–orbit coupling brings. The real moments on plutonium, and their order, may be quite different, or they may vanish.", "The magnetic order is undecided, since the lowest states are too close to rank with confidence.", "The gap depends on the order: in r²SCAN+rVV10 and on the same k-points, another state, with opposed spins and no net moment, has a gap that is 0.22 eV wider.", "Against the structure on which the magnetic orders were first compared, the lowest one's relaxation strains the crystal by up to 10.7% and shifts atoms by up to 0.81 Å."]}, "run_times": {"this_property": ["HSE06 single point with band energies (11 atoms, 36 k-points, bands at 8 k-points, spin-polarised): 21 min on 16 vCPUs (Intel Xeon).", "PBEsol+U single point, 2 runs (11 atoms, 12 k-points, spin-polarised): 27 to 46 s each on 4 vCPUs (Intel Xeon).", "PBEsol+U search for the lowest filling of the orbitals (11 atoms, 12 k-points, spin-polarised, light settings): 2.3 min on 4 vCPUs (Intel Xeon).", "HSE06 single point with band energies, with its SCF unconverged, 2 runs (11 atoms, 36 k-points, bands at 8 k-points, spin-polarised): 3.1 to 4.3 min each on 16 vCPUs (Intel Xeon).", "Together these used 7.9 vCPU-hours."]}}